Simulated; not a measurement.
{"subject": "Segregation of W in place of Co to the Σ3 (112)[1-10] symmetric tilt boundary of CoSi2 (fluorite)", "series": ["Guests in place of Co at the Σ3 (112)[1-10] symmetric tilt boundary of CoSi2 (fluorite), in which the guest changes", "W in place of Co at the grain boundaries of CoSi2 (fluorite), in which the boundary changes"], "method": "Plane-wave PAW r²SCAN, at a cutoff of 510 eV, with no spin–orbit coupling, zero-point energy or entropy. The periodic cell has 198 sites and one guest for every 1.04 nm² of the boundary, 9.2 Å from its images. Its size is fixed, and its second boundary, whose atoms are held, is 12.1 Å away. The learned potential PET-MAD proposed forms at the boundary from 53 starts. r²SCAN relaxed 6 of those forms, mostly the likeliest to be lowest. The perfect crystal, in a cell of 96 sites, was searched likewise. Throughout, the perfect crystal included, the guest replaces one Co atom. It may prefer another sort of site, which isn't compared here. A guest beside a vacancy wasn't tried, and a large one may lie lower there. Relaxations ran to 0.015 eV/Å, looser than the program's default, on 4 k-points with a Gaussian smearing of 0.25 eV. Each energy is a single point on 24 k-points, at a smearing of 0.15 eV, with a search for lower electronic states, extrapolated to no smearing. In those the program solves a few k-points and interpolates to the rest, which isn't its default, and the search's trials take a coarser mesh. The other cells' meshes are about as dense. The other methods are such single points on r²SCAN's lowest structures, scaled to their own volume of CoSi2: PBEsol (390 eV, lengths × 0.9993) and RPBE (390 eV, lengths × 1.0144). Neighbours are an element's atoms up to 1.25 times as far as its nearest. A segregation energy is a form's energy less that of the guest's lowest form in the perfect crystal, so a negative one means that the boundary binds it. Whether the guest would dissolve or precipitate isn't tested.", "known_errors": "In our tests on 6 cases in conducting compounds, twice the area moved the lowest segregation energy by 0.03 eV on average (3% of the mean size, and at most 0.05 eV), and the change in the work of separation by 0.02 eV on average (2% of the mean size, and at most 0.03 eV). Harder searches on other potentials found a form over 0.05 eV lower, in the bulk or at the boundary, in 1 of 20 random cases, and on the faces in 1 of 20. The wider cells were of NiAl, RuAl and TiN, the searches were in those, ZrN and TaN, and neither had a silicide or an antisite. ", "lab_check": "Too few measurements could be compared to pass or fail our segregation energies in conducting compounds. Against the only one, a loosely measured free energy in NiAl, r²SCAN bound the guest too strongly, by 438% of the measured size.", "clean_boundary": {"method": "r²SCAN", "crystal": "fluorite", "sigma": 3, "disorientation_deg": 60.0, "energy_J_m2": 0.712, "excess_volume_A": 0.14, "work_of_separation_J_m2": 3.52, "roomiest_hole_radius_A": 2.33, "roomiest_hole_radius_in_the_bulk_A": 2.3, "repeat_in_coincidence_cells": 1, "found_by": "A search of 869 trials on interatomic potentials, ranked by the learned PET-MAD, varied the grains' slide, the boundary's number of atoms and its repeat, at the crystal's composition. r²SCAN relaxed the lowest candidates, and this is the lowest of those that ended soundly, or the simplest that ties with it."}, "in_the_perfect_crystal": [{"form": "off its site, with one Co site left empty 2.6 Å away", "r²SCAN": {"site_without_the_guest": {"neighbours": "8 Si at a mean 2.30 Å", "Voronoi_volume_A3": 10.6}, "guest_off_that_site_A": 2.56, "guest_to_neighbours_A": {"Si": [2.42, 2.42, 2.42, 2.42, 2.52, 2.52, 2.52, 2.52], "Co": [2.68, 2.68, 2.68, 2.68, 2.69]}, "guest_Voronoi_volume_A3": 11.5, "largest_move_of_the_host_A": 0.19, "guest_Bader_charge_e": 0.12, "guest_Hirshfeld_moment_muB": 0.0}, "PBEsol": {"guest_Hirshfeld_moment_muB": 0.0}, "RPBE": {"guest_Hirshfeld_moment_muB": 0.0}}], "at_the_boundary": [{"form": "in place of Co, on the plane (the roomiest site)", "such_places_per_nm2": 2.89, "r²SCAN": {"site_without_the_guest": {"neighbours": "8 Si at a mean 2.38 Å", "Voronoi_volume_A3": 12.4}, "guest_to_neighbours_A": {"Si": [2.46, 2.46, 2.47, 2.53, 2.53, 2.56, 2.59, 2.65], "Co": [3.29, 3.29, 3.3, 3.81, 3.82, 3.91, 3.91, 3.96, 3.96, 4.06, 4.06]}, "guest_Voronoi_volume_A3": 14.9, "largest_move_of_the_host_A": 0.34, "guest_Bader_charge_e": -0.1, "guest_Hirshfeld_moment_muB": 0.0, "segregation_energy_eV": -1.22}, "PBEsol": {"guest_Hirshfeld_moment_muB": 0.0}, "RPBE": {"guest_Hirshfeld_moment_muB": 0.0}}, {"form": "off its site, 2.1 Å from the plane, with one Co site left empty 2.5 Å away", "such_places_per_nm2": 2.89, "r²SCAN": {"site_without_the_guest": {"neighbours": "7 Si at a mean 2.29 Å and 1 Co at a mean 2.41 Å", "Voronoi_volume_A3": 10.6}, "guest_off_that_site_A": 2.51, "guest_to_neighbours_A": {"Si": [2.39, 2.42, 2.45, 2.49, 2.5, 2.53, 2.54, 2.55], "Co": [2.64, 2.71, 2.72, 2.75, 2.75]}, "guest_Voronoi_volume_A3": 11.8, "largest_move_of_the_host_A": 0.37, "guest_Bader_charge_e": 0.09, "guest_Hirshfeld_moment_muB": 0.0, "segregation_energy_eV": -0.75}}, {"form": "off its site, 2.1 Å from the plane, with one Co site left empty 2.5 Å away", "such_places_per_nm2": 2.89, "r²SCAN": {"site_without_the_guest": {"neighbours": "8 Si at a mean 2.38 Å and 1 Co at a mean 2.41 Å", "Voronoi_volume_A3": 11.1}, "guest_off_that_site_A": 2.48, "guest_to_neighbours_A": {"Si": [2.4, 2.41, 2.42, 2.44, 2.49, 2.54, 2.63, 2.65], "Co": [2.72, 2.73, 2.78, 2.8, 2.81]}, "guest_Voronoi_volume_A3": 12.4, "largest_move_of_the_host_A": 0.47, "guest_Bader_charge_e": 0.13, "guest_Hirshfeld_moment_muB": 0.0, "segregation_energy_eV": 0.0}}, {"form": "off its site, 1.1 Å from the plane, with one Co site left empty 2.6 Å away", "such_places_per_nm2": 2.89, "r²SCAN": {"site_without_the_guest": {"neighbours": "8 Si at a mean 2.31 Å", "Voronoi_volume_A3": 10.7}, "guest_off_that_site_A": 2.63, "guest_to_neighbours_A": {"Si": [2.37, 2.43, 2.46, 2.48, 2.48, 2.53, 2.53, 2.62], "Co": [2.72, 2.75, 2.75, 2.76]}, "guest_Voronoi_volume_A3": 12.2, "largest_move_of_the_host_A": 0.51, "guest_Bader_charge_e": 0.0, "guest_Hirshfeld_moment_muB": 0.0, "segregation_energy_eV": 0.09}}, {"form": "off its site, 2.2 Å from the plane, with one Co site left empty 2.7 Å away", "such_places_per_nm2": 2.89, "r²SCAN": {"site_without_the_guest": {"neighbours": "8 Si at a mean 2.30 Å", "Voronoi_volume_A3": 10.5}, "guest_off_that_site_A": 2.66, "guest_to_neighbours_A": {"Si": [2.4, 2.42, 2.44, 2.44, 2.48, 2.5, 2.52, 2.63], "Co": [2.61, 2.63, 2.68, 2.72, 2.73]}, "guest_Voronoi_volume_A3": 11.5, "largest_move_of_the_host_A": 0.23, "guest_Bader_charge_e": 0.13, "guest_Hirshfeld_moment_muB": 0.0, "segregation_energy_eV": 0.2}}, {"form": "off its site, 2.3 Å from the plane, with one Co site (the tightest) left empty 2.5 Å away", "such_places_per_nm2": 2.89, "r²SCAN": {"site_without_the_guest": {"neighbours": "8 Si at a mean 2.29 Å", "Voronoi_volume_A3": 10.4}, "guest_off_that_site_A": 2.51, "guest_to_neighbours_A": {"Si": [2.35, 2.41, 2.44, 2.45, 2.5, 2.5, 2.52, 2.56], "Co": [2.72, 2.72, 2.74, 2.74, 2.81]}, "guest_Voronoi_volume_A3": 11.6, "largest_move_of_the_host_A": 0.28, "guest_Bader_charge_e": -0.01, "guest_Hirshfeld_moment_muB": 0.0, "segregation_energy_eV": 0.38}}], "lowest_form": {"segregation_energy_eV": {"r²SCAN": -1.22, "PBEsol": -1.08, "RPBE": -1.09}, "agreement": "The methods agree on the sign. In r²SCAN, PBEsol and RPBE the boundary binds the guest. They span 0.14 eV, or 11% of the largest."}, "cohesion": {"method": "The cell is parted at the weakest cut that was found for the clean boundary (others may be as weak) by 13 Å of vacuum, with a dipole correction, and relaxed. The change in the work of separation is the guest's energy on the faces less that in its lowest form at the boundary (Rice and Wang's measure), so a positive one strengthens it and a negative one embrittles it. This is ideal brittle parting, with no plasticity, and it matters only as far as the guest gathers there. r²SCAN relaxed 5 of the potential's forms on the faces.", "lab_check": "Too few measurements could be compared to pass or fail our changes to cohesion in conducting compounds. r²SCAN had the right sign for 0 of 2 guests that mechanical tests find to strengthen NiAl's boundaries, or for 2 of 2 with the guest left where the cut finds it. No other compound was checked.", "doubts": ["Some of these results are doubtful; see the notes after them."], "with_the_guest_in_its_lowest_form_on_or_just_under_either_face": {"form": "in place of Co, 0.9 Å beneath the outermost plane of a face, though open to the vacuum", "r²SCAN": {"site_without_the_guest": {"neighbours": "5 Si at a mean 2.30 Å and 4 Co at a mean 2.55 Å"}, "guest_to_neighbours_A": {"Si": [2.44, 2.44, 2.44, 2.46, 2.47], "Co": [2.53, 2.58, 2.61, 2.63]}, "largest_move_of_the_host_A": 0.21, "guest_Bader_charge_e": 0.36, "guest_Hirshfeld_moment_muB": 0.02, "change_in_work_function_eV": -0.08, "segregation_energy_eV": -1.78}, "PBEsol": {"guest_Hirshfeld_moment_muB": 0.0}, "RPBE": {"guest_Hirshfeld_moment_muB": 0.0}, "change_in_work_of_separation_eV_per_guest": {"r²SCAN": -0.56, "PBEsol": -0.5, "RPBE": -0.44}, "at_this_coverage": {"r²SCAN": {"J_m2": -0.09, "percent_of_the_clean_work": -2.5}}, "agreement": "The methods agree on the sign. In r²SCAN, PBEsol and RPBE it lowers the work of this parting, which may not be the easiest. They span 0.12 eV, or 21% of the largest."}, "with_the_guest_left_where_that_cut_finds_it": {"form": "0.9 Å beneath the outermost plane of a face that ends in Co and Si, though open to the vacuum, with one Co site left empty on the other face", "r²SCAN": {"site_without_the_guest": {"neighbours": "7 Si at a mean 2.27 Å"}, "guest_to_neighbours_A": {"Si": [2.42, 2.47, 2.47, 2.51, 2.51], "Co": [2.58, 2.59, 2.6, 2.6, 2.62]}, "largest_move_of_the_host_A": 0.4, "guest_Bader_charge_e": 0.38, "guest_Hirshfeld_moment_muB": 0.15, "change_in_work_function_eV": 0.02, "segregation_energy_eV": -1.24}, "PBEsol": {"guest_Hirshfeld_moment_muB": 0.0}, "RPBE": {"guest_Hirshfeld_moment_muB": 0.0}, "change_in_work_of_separation_eV_per_guest": {"r²SCAN": -0.02, "PBEsol": 0.04, "RPBE": 0.07}, "at_this_coverage": {"r²SCAN": {"J_m2": 0.0, "percent_of_the_clean_work": -0.1}}, "agreement": "In RPBE it raises the work of this parting, which may not be the easiest. In r²SCAN and PBEsol the value is within 0.05 eV of zero. They span 0.09 eV, or 129% of the largest."}, "notes_on_the_results": {"doubts": ["Relaxed again without the guest, the host of the lowest form on the faces ends in another form, 0.83 eV below the clean parted cell in r²SCAN. The guest's energies there count from that host, whose final single point has forces of up to 0.46 eV/Å. If it takes that form only once the guest has gone, they're too high by as much.", "A form on the faces that relaxed about 0.3 eV lower isn't counted, since in it the guest or a host's atom moved to the other element's site.", "In r²SCAN, on the faces, the final single point has forces of up to 0.36 eV/Å, so the form may lie somewhat lower.", "In r²SCAN, on the faces, the cell without the guest is magnetic, which may be an artefact.", "In r²SCAN, on the faces, the final single point has forces of up to 0.28 eV/Å, so the form may lie somewhat lower.", "So its faces are metastable, and the value of a guest that disturbs them is unsure by up to about 0.9 eV."]}}, "structure": {"about": "The lowest form at the boundary, relaxed in r²SCAN, in Å, from the guest outwards. The boundary is normal to z.", "cell": [[11.276, 0.0, 0.0], [0.0, 9.207, 0.0], [0.0, 0.0, 24.144]], "atoms": "W 0.00 0.00 0.00; Si 2.04 0.27 1.35; Si -2.04 0.27 1.35; Si 0.00 -0.36 -2.45; Si 1.95 1.06 -1.22; Si -1.96 1.06 -1.21; Si 0.00 2.54 -0.28; Si 0.00 -2.57 0.24; Si 0.00 -1.21 2.35; Co 0.00 -2.61 -2.01; Co 1.75 2.51 1.22; Co -1.75 2.51 1.22; Co 3.81 -0.15 -0.06; Co -3.81 -0.15 -0.06; Co -1.91 0.39 -3.39; Co 1.91 0.39 -3.40; Co 1.91 -0.49 3.44; Co -1.91 -0.49 3.43; Co 1.95 3.40 -1.08; Co -1.95 3.40 -1.08; Si 0.00 3.38 2.39; Co 0.00 -3.56 2.20; Si 1.89 -3.54 -1.20; Si -1.90 -3.54 -1.20; Si 1.88 -1.92 -3.28; Si -1.89 -1.92 -3.28; Si 1.87 1.84 3.42; Si -1.88 1.84 3.42; Si 3.76 2.28 0.01; Si -3.77 2.28 0.01; Si 3.76 -0.39 -2.37; Si -3.77 -0.39 -2.37; Si 0.00 0.31 4.50; Si 3.77 -2.50 0.17; Si -3.77 -2.50 0.17; Si 3.79 -1.18 2.28; Si -3.79 -1.18 2.28; Si 0.00 1.18 -4.44; Si 1.89 2.68 -3.29; Si -1.89 2.68 -3.29; Si 0.00 4.19 -2.19; Si 1.87 -2.78 3.34; Si -1.88 -2.78 3.34; Si 1.87 -4.38 1.10; Si -1.88 -4.38 1.10; Co 3.77 -2.65 -2.06; Co -3.77 -2.65 -2.06; Co 0.00 2.61 4.50; Si 0.00 -3.43 -4.31; Si 3.70 3.37 2.32; Si -3.71 3.37 2.32; Co 3.74 -3.51 2.14; Co 0.00 3.49 -4.33; Co -3.74 -3.51 2.14; Si 5.64 0.34 1.29; Si 5.64 0.96 -1.18; Si -1.88 -0.41 -5.53; Si 1.88 -0.41 -5.53; Si 3.77 0.34 4.51; Si -3.78 0.34 4.51; Si 3.78 1.16 -4.46; Si -3.78 1.16 -4.45; Si -1.88 -1.20 5.60; Si 1.88 -1.20 5.60; Si 3.78 4.15 -2.20; Si -3.79 4.15 -2.20; Si 0.00 -4.28 4.43; Co -1.88 -2.71 -5.40; Co 1.88 -2.71 -5.40; Co 5.64 2.67 1.28; Co 3.75 2.65 4.46; Co -3.75 2.64 4.46; Co 5.64 0.37 -3.37; Co 5.64 -0.46 3.38; Co 0.00 0.36 -6.60; Co 5.63 3.32 -1.06; Si -3.76 -3.46 -4.32; Si 3.76 -3.46 -4.32; Co 0.00 -0.43 6.68; Co 3.77 3.46 -4.36; Co -3.77 3.46 -4.35; Si 1.88 3.40 5.57; Si 5.64 -3.58 -1.22; Si -1.88 3.40 5.56; Co 1.88 -3.50 5.51; Co -1.89 -3.50 5.51; Si 5.64 -1.94 -3.29; Si 0.00 -1.95 -6.52; Si 5.64 1.88 3.40; Si 0.00 1.87 6.67; Si 0.00 2.67 -6.51; Si 5.64 2.66 -3.29; Si 5.64 -2.78 3.33; Si 1.88 4.20 -5.45; Si -1.88 4.20 -5.45; Si 0.00 -2.73 6.59; Si 5.63 -4.28 1.10; Si 3.76 -4.26 4.40; Si -3.76 -4.26 4.40; Co -3.76 0.35 -6.61; Co 3.76 0.35 -6.61; Co 3.77 -0.41 6.67; Co -3.77 -0.41 6.67; Si -3.76 -1.95 -6.53; Si 3.76 -1.96 -6.53; Si -3.76 1.89 6.64; Si 3.76 1.89 6.64; Si -5.64 -0.41 -5.52; Si 1.88 0.36 7.75; Si -1.88 0.36 7.75; Si -3.76 2.66 -6.53; Si 3.76 2.66 -6.53; Si -1.88 1.09 -7.70; Si 1.88 1.09 -7.70; Si 5.64 -1.19 5.56; Si 3.76 -2.72 6.58; Si -3.77 -2.72 6.58; Co -5.64 -2.71 -5.42; Co -1.88 2.65 7.75; Co 1.88 2.65 7.75; Co 1.88 3.41 -7.60; Co -1.88 3.41 -7.60; Si -1.88 -3.49 -7.58; Si 1.88 -3.49 -7.58; Co 5.64 -3.49 5.49; Si 5.64 3.41 5.55; Si 0.00 -0.41 -8.75; Si 0.00 -1.16 8.81; Si 5.64 4.20 -5.46; Si -1.88 -4.26 7.68; Si 1.88 -4.26 7.68; Co 0.00 -2.70 -8.69; Co 0.00 -3.47 8.76; Si 0.00 3.44 8.80; Si -3.76 -0.42 -8.76; Si 3.76 -0.42 -8.76; Si 5.64 0.36 7.76; Si -5.64 1.09 -7.70; Si 0.00 4.18 -8.67; Si -3.76 -1.16 8.81; Si 3.76 -1.16 8.81; Co -3.76 -2.70 -8.69; Co 3.76 -2.70 -8.69; Co -5.64 2.65 7.74; Co -5.64 3.40 -7.61; Si 5.64 -3.49 -7.59; Co -1.88 0.30 -9.94; Co 1.88 0.29 -9.94; Co -3.76 -3.47 8.75; Co 3.76 -3.47 8.75; Co -1.88 -0.41 9.98; Co 1.88 -0.41 9.98; Si 3.76 3.45 8.80; Si -3.76 3.45 8.80; Si -1.88 -2.04 -9.85; Si 1.88 -2.04 -9.85; Si -1.88 2.62 -9.73; Si 1.88 2.62 -9.73; Si -1.88 1.99 9.91; Si 1.88 1.99 9.91; Si -1.88 -2.69 9.78; Si 1.88 -2.69 9.78; Si -3.76 4.17 -8.68; Si 3.76 4.17 -8.68; Si -5.64 -4.25 7.67; Si 0.00 0.49 10.83; Si 0.00 1.10 -10.97; Co 0.00 3.38 -10.79; Si 0.00 -3.52 -10.76; Co 0.00 2.77 11.02; Co -5.64 0.29 -9.94; Co -5.64 -0.40 9.98; Si -3.76 0.49 10.83; Si 3.76 0.49 10.83; Si -5.64 -2.04 -9.84; Si -5.64 2.62 -9.74; Si -5.64 2.00 9.90; Si -5.64 -2.69 9.78; Si -3.76 1.10 -10.97; Si 3.76 1.10 -10.97; Si 0.00 -4.06 10.93; Co -3.76 3.38 -10.79; Co 3.76 3.38 -10.79; Si -3.76 -3.52 -10.76; Si 3.76 -3.52 -10.76; Co -3.76 2.77 11.02; Co 3.76 2.77 11.02; Si -1.88 -0.68 -11.94; Si 1.88 -0.68 -11.94; Si -3.76 -4.06 10.93; Si 3.76 -4.06 10.93; Co -1.88 -3.07 12.07; Co 1.88 -3.07 12.07; Si -1.88 3.75 12.06; Si 1.88 3.75 12.06; Si -5.64 -0.68 -11.94; Co -5.64 -3.07 12.07; Si -5.64 3.75 12.06"}, "run_times": ["relaxations with the learned potential PET-MAD, which propose the guest's sites, 3 runs (96 to 198 atoms): 124 to 434 s each on 16 vCPUs (AMD EPYC, Intel Xeon).", "r²SCAN relaxation, 13 runs (96 to 198 atoms): 70 to 745 s each on 8 vCPUs (AMD EPYC, Intel Xeon).", "r²SCAN single point, with a search for lower electronic states, in the DFT code, 2 runs (96 atoms): 477 to 877 s each on 8 vCPUs (AMD EPYC, Intel Xeon).", "PBEsol stresses of the perfect crystal, for its lattice, in the DFT code (3 atoms): 6 s on 16 vCPUs (AMD EPYC).", "PBEsol single point, with a search for lower electronic states, in the DFT code, 2 runs (96 atoms): 176 to 286 s each on 8 vCPUs (AMD EPYC, Intel Xeon).", "RPBE stresses of the perfect crystal, for its lattice, in the DFT code (3 atoms): 6 s on 16 vCPUs (AMD EPYC).", "RPBE single point, with a search for lower electronic states, in the DFT code, 2 runs (96 atoms): 163 to 180 s each on 8 vCPUs (AMD EPYC).", "r²SCAN single point, with a search for lower electronic states, in the DFT code (198 atoms): 947 s on 16 vCPUs (AMD EPYC).", "r²SCAN single point, with a search for lower electronic states, in the DFT code, 9 runs (198 atoms): 46 to 187 s each on one H100.", "PBEsol single point, with a search for lower electronic states, in the DFT code, 4 runs (198 atoms): 42 to 48 s each on one H100.", "PBEsol single point, with a search for lower electronic states, in the DFT code, 2 runs (198 atoms): 26 to 36 s each on one H200.", "RPBE single point, with a search for lower electronic states, in the DFT code, 4 runs (198 atoms): 34 to 63 s each on one H100.", "RPBE single point, with a search for lower electronic states, in the DFT code, 2 runs (198 atoms): 25 to 41 s each on one H200.", "r²SCAN relaxation (198 atoms): 17 s on one H200.", "r²SCAN relaxation, 4 runs (198 atoms): 304 to 876 s each on 16 vCPUs (Intel Xeon, Intel Xeon 6975P-C).", "r²SCAN relaxation, 6 runs (198 atoms): 15 to 24 s each on one H100.", "r²SCAN single point, with a search for lower electronic states, in the DFT code (198 atoms): 78 s on one H200."]}